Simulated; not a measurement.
{"step": "CH3C(O)CHC(CH2)O* → CH3CCHC(CH2)O* + O*", "face": "NiSi(111)", "about": "Part of a network of reactions for the thermal atomic layer deposition of NiSi on itself. The slab was cut from the crystal at rev-vdW-DF2's lattice (a = 5.156, b = 3.364, c = 5.600 Å), and is 8.2 Å thick, with its lowest 57% of atoms held and Ni and Si outermost. In rev-vdW-DF2 it had the lowest surface energy, by only 1 to 3%, of 39 endings of 9 low-index faces that aren't polar, each in its smallest cell, at chemical potentials midway between those of the film's equilibria with its two neighbouring solids. In rev-vdW-DF2's tests of this slab with Cl, CO and an adatom, a finer k-mesh than the energies' moved an energy of adsorption by up to 0.01 eV (0.8%), a wider cell (where the site was the same) by 0.009 eV (0.7%), and more held layers by 0.03 eV (2.3%), where the percentages are of those energies' mean size.", "method": "Plane-wave PAW DFT in our DFT code. rev-vdW-DF2 made the structures and vibrations, from starts that learned potentials proposed, and r²SCAN+rVV10, optB88-vdW and RPBE are single points on those structures. optB88-vdW is close kin to rev-vdW-DF2, so their agreement shows little, and RPBE has no dispersion, so it binds large fragments too weakly. A star marks what is adsorbed. Each fragment is alone in its cell on a clean face, where a film that grows is crowded and rough. Energies are electronic, with no zero-point energy unless they say so. The slab is Ni42Si48, with its lowest 51 atoms held, in a cell of 1.16 nm² by 25 Å, with a dipole correction. Its k-mesh is 2×2 shifted for structures and 3×3 shifted for energies, which are extrapolated from a Gaussian smearing of 0.2 eV. Each energy had a search for lower electronic states. rev-vdW-DF2's also tested for a magnet, and the other methods have spin only where it found one. Wavenumbers are with the slab held still, so by the reduced mass the stretch of a bond to one of its atoms is too low, by up to about half where that atom is much the lighter. Reactants and products are each at their lowest found, and apart, from runs that aren't among those timed here. Atoms count as bonded within 1.22 times the sum of their covalent radii plus 0.1 Å, and hollows of different stacking aren't told apart.", "search": "The learned potential PET-MAD began 18 scans and 40 guesses with the bonds half made, and refined the lowest, which it also tried at 24 other places. Another learned potential climbed from 32 copies of the lowest tops. A second search began from a low pose of CH3C(O)CHC(CH2)O* that DFT had relaxed, and DFT also tried pulling that apart. DFT tried 2 of the lowest paths, and a lower one may exist. Moves between sites and conformers are taken to be faster than the step. One calculator jumped between all these structures, which is the likely cause of any warning on its trajectory's energy.", "known_errors": ["Against 15 barriers of small molecules on Ru, Rh, Ir and NiAl, derived from measurements (three are those of functionals that match molecular beams, one of them RPBE), the mean absolute error was 0.41 eV (46% of the mean size) in rev-vdW-DF2, 0.50 (55%) in r²SCAN+rVV10, 0.35 (39%) in optB88-vdW and 0.16 (18%) in RPBE. On average rev-vdW-DF2 put the 7 from the gas 0.56 eV (77%) too low, the 5 splittings on the surface 0.29 eV (31%) too low and the 3 recombinations 0.28 eV (22%) too high. In rev-vdW-DF2, 29 differences between them of over 0.2 eV (0.87 on average) were 58% off, and 86% had the right sign. So rev-vdW-DF2 missed our pass mark (0.2 eV and 25%, with differences under 50% off and 85% right in sign). RPBE met it. Trends between faces are barely tested. No measured case had a halogen, a precursor or a large ligand, or was on Mo or a silicide.", "A random 162 steps were searched again on PET-MAD alone, about three times as hard and from another seed. In rev-vdW-DF2 its top was over 0.1 eV lower (about 14% of a typical barrier) in 24, and that much higher in 11. Only 10 of the lower ones were converged saddles that lead to the products, and those were at most 0.5 eV lower.", "As a test of the program alone, VASP made r²SCAN+rVV10 single points on the same structures for 1099 steps of smaller fragments without spin. Its barriers differed from our DFT code's by a mean 0.004 eV (0.6% of their mean size), and by at most 0.03."], "outcome": "The top is a saddle that was converged on DFT's forces, with a negative curvature along its mode. DFT relaxations from its two sides gave the structures before and after it. Those could stop at 0.05 eV/Å, so either may be a shelf and no true minimum.", "top_above_the_reactants_eV": {"rev-vdW-DF2": 0.74, "r²SCAN+rVV10": 0.78, "optB88-vdW": 0.73, "RPBE": 0.93, "range": "0.20 eV, 25% of their mean size (0.05 eV without RPBE)"}, "reaction_energy_eV": {"rev-vdW-DF2": -0.69, "r²SCAN+rVV10": -0.77, "optB88-vdW": -0.7, "RPBE": -0.58, "range": "0.19 eV, 28% of their mean size (0.08 eV without RPBE)", "signs": "agree"}, "rates": {"about": "By transition-state theory, at kT/h over the highest in free energy of the top and the two sides, with no tunnelling, diffusion or count of equivalent paths. Where two fragments meet, a constant is per site, and is to be multiplied by both coverages. The adsorbate's atoms vibrate harmonically on a rigid slab, with imaginary modes and those under 50 cm⁻¹ raised to that, which understates the entropy of what is loosely bound.", "°C": [200, 300, 400], "forward": {"rev-vdW-DF2_zero_point_change_to_the_top_eV": -0.05, "rev-vdW-DF2_prefactor_over_the_top_at_300_°C_per_s": "1.1e+13", "log10_rate_constant_per_s": {"rev-vdW-DF2": [5.6, 7.0, 7.9], "r²SCAN+rVV10": [5.2, 6.6, 7.6], "optB88-vdW": [5.7, 7.0, 8.0], "RPBE": [3.7, 5.4, 6.6], "range": [2.0, 1.6, 1.4], "range_without_RPBE": [0.5, 0.4, 0.4]}}, "backward": {"rev-vdW-DF2_zero_point_change_to_the_top_eV": -0.03, "rev-vdW-DF2_prefactor_over_the_top_at_300_°C_per_s": "6.9e+12", "log10_rate_constant_per_s": {"rev-vdW-DF2": [-2.1, 0.5, 2.4], "r²SCAN+rVV10": [-3.5, -0.6, 1.4], "optB88-vdW": [-2.2, 0.5, 2.3], "RPBE": [-2.9, -0.1, 1.9], "range": [1.4, 1.1, 1.0], "range_without_RPBE": [1.4, 1.1, 1.0]}}}, "in_rev-vdW-DF2": {"apart": {"CH3C(O)CHC(CH2)O*": "C to 1 Si (×3); O to 1 Si (×2)", "CH3CCHC(CH2)O*": "C to 1 Si (×2); O to 1 Si; C to 1 Ni and 1 Si", "O*": "O to 2 Si"}, "along_the_path": {"before": {"eV_against_the_top_on_the_structures_mesh": -0.23, "parting_C8–O13_Å": 1.52, "bonded": "C to 1 Si (×2); O to 1 Si; C to 1 Ni; O to 2 Si"}, "top": {"eV_against_the_top_on_the_structures_mesh": 0.0, "parting_C8–O13_Å": 1.95, "bonded": "C to 1 Si (×2); O to 1 Si; C to 1 Ni; O to 2 Si"}, "after": {"eV_against_the_top_on_the_structures_mesh": -0.27, "parting_C8–O13_Å": 2.62, "bonded": "C to 1 Si (×3); O to 1 Si; O to 2 Si"}}, "at_the_top": {"bonds_to_the_slab_Å": {"C1–Si(s)": [2.01], "O5–Si(s)": [1.73], "C6–Ni(s)": [2.29], "C8–Si(s)": [1.96], "O13–Si(s)": [1.75, 1.79]}, "own_bonds_Å": {"C1–C4": 1.48, "C4–O5": 1.36, "C4–C6": 1.41, "C6–C8": 1.47, "C8–C9": 1.5}, "bader_charge_e": -3.02, "bader_charges_e": {"C1": -0.5, "C4": 0.54, "O5": -1.32, "C6": -0.11, "C8": -0.42, "C9": 0.03, "O13": -1.45}, "work_function_eV": {"clean": 4.92, "with_it": 4.29}, "d_band_centre_of_the_bonded_atoms_when_clean_eV": -1.9, "largest_move_of_a_slab_atom_Å": 0.35, "wavenumbers_cm-1": "326i 138 162 179 211 233 250 281 323 344 405 446 496 525 550 627 639 726 817 846 918 954 999 1032 1071 1146 1176 1302 1336 1389 1404 1414 1438 2909 2969 2987 2996 3005 3060", "structure_Å": "C1 0.00 0.00 1.88; H2 0.59 0.71 2.48; H3 -1.03 -0.08 2.23; C4 0.64 -1.32 1.71; O5 -0.21 -2.36 1.49; C6 2.03 -1.47 1.65; H7 2.57 -0.65 2.15; C8 2.85 -2.65 1.38; C9 3.57 -3.30 2.51; H10 3.97 -2.55 3.22; H11 4.38 -3.96 2.18; H12 2.84 -3.92 3.05; O13 4.36 -1.65 0.66; Si(s) 0.08 0.60 -0.03; Si(s) 0.06 -2.79 -0.17; Ni(s) 1.67 -1.14 -0.58; Si(s) 2.47 -3.62 -0.29; Si(s) 3.86 -0.28 -0.38; Si(s) 5.51 -2.51 -0.32"}}, "run_times": ["a search for a fragment's poses with the learned potential PET-MAD (103 atoms): 843 s on 16 vCPUs (AMD EPYC).", "a search for a step's saddles with the learned potential PET-MAD, 2 runs (103 atoms): 1,322 to 1,917 s each on 16 vCPUs (AMD EPYC, Intel Xeon).", "rev-vdW-DF2 search for a saddle and its ends in our DFT code, with the learned potential PET-MAD choosing the steps, 3 runs (103 atoms): 588 to 3,770 s each on 16 vCPUs (AMD EPYC, Intel Xeon).", "rev-vdW-DF2 relaxation of a slab in our DFT code (90 atoms): 40 s on 16 vCPUs (AMD EPYC).", "rev-vdW-DF2 single point on a slab in our DFT code, with a search for lower electronic states, 3 runs (90 to 103 atoms): 27 to 255 s each on 16 vCPUs (AMD EPYC).", "r²SCAN+rVV10 single point on a slab in our DFT code, with a search for lower electronic states, 2 runs (90 to 103 atoms): 126 to 165 s each on 16 vCPUs (AMD EPYC).", "optB88-vdW single point on a slab in our DFT code, with a search for lower electronic states, 2 runs (90 to 103 atoms): 44 to 63 s each on 16 vCPUs (AMD EPYC).", "RPBE single point on a slab in our DFT code, with a search for lower electronic states, 2 runs (90 to 103 atoms): 29 to 49 s each on 16 vCPUs (AMD EPYC).", "searches for saddles and their ends with a learned potential, and not DFT (103 atoms): 15 s on one shared H100.", "rev-vdW-DF2 force constants of an adsorbate by finite differences in our DFT code, 3 runs (103 atoms): 343 to 457 s each on 16 vCPUs (AMD EPYC)."]}